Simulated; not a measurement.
{"formula": "C13H13N3O", "space_group": "Pc", "property": "orbital make-up of the electronic states", "method": {"name": "r²SCAN+rVV10, with Löwdin's projections of the states", "program": "our DFT code", "known_error": "In our tests on 61 crystals, our DFT code and VASP agreed within 0.05 eV on a centre and 1 point on a share nine times in ten, but another choice of orbitals often changes a share by 10 to 60% of itself, and typically moves a centre by 0.1 eV, or by 0.3 for an early metal's d and 0.7 for a metal's p."}, "notes": ["Our DFT code projects the states on free atoms' orbitals, made orthogonal by Löwdin's method, and our own script averages over energy, so counts and shares are approximate.", "A shell's centre is the mean energy of the middle 80% of its filled states, over all its element's atoms, and its marks are the means around their 10% and 90% points. Its count includes its share of the bonds, so a formally empty shell has one too.", "Energies are from the valence-band top, and states are counted down to −12 eV. A shell may have gaps between its marks, so its centre is a mean and needn't be a level. Weight in a distant band can pull a mark far out, and the centre too.", "The shares of the highest filled and the lowest empty state are means over any states that are degenerate with them. Those within 0.3 eV can differ, since a flatter band nearby can outweigh that state.", "The rest of the states lies in shells that aren't named, such as most elements' outer s, or in no orbital, as between the atoms.", "The remaining notes are on the crystal's structure and ground state.", "In a crystal of molecules, the gap in r²SCAN+rVV10 was typically 35 to 45% narrower than by G₀W₀ in our tests."], "caution": "Some of these results are doubtful; see the notes after them.", "structure": {"cell": {"a": 6.465, "b": 7.986, "c": 12.309, "beta": 120.84}, "sites": [["C", "2a", 0, 0.0177, 0], ["C", "2a", 0.007, 0.476, 0.5282], ["C", "2a", 0.0101, 0.4129, 0.4233], ["C", "2a", 0.209, 0.3302, 0.4342], ["C", "2a", 0.2123, 0.4518, 0.6469], ["C", "2a", 0.2258, 0.9121, 0.5829], ["C", "2a", 0.2522, 0.1725, 0.9043], ["C", "2a", 0.3527, 0.1651, 0.0346], ["C", "2a", 0.4132, 0.3065, 0.554], ["C", "2a", 0.4118, 0.3683, 0.66], ["C", "2a", 0.6681, 0.1489, 0.4914], ["C", "2a", 0.7917, 0.433, 0.0141], ["C", "2a", 0.9101, 0.0334, 0.8699], ["H", "2a", 0.2055, 0.2796, 0.3519], ["H", "2a", 0.2163, 0.5013, 0.2308], ["H", "2a", 0.2999, 0.0822, 0.1844], ["H", "2a", 0.3454, 0.2312, 0.8621], ["H", "2a", 0.5274, 0.2205, 0.0975], ["H", "2a", 0.5688, 0.3485, 0.7533], ["H", "2a", 0.6238, 0.4929, 0.9436], ["H", "2a", 0.7517, 0.2077, 0.6693], ["H", "2a", 0.7351, 0.0167, 0.302], ["H", "2a", 0.7876, 0.3031, 0.9848], ["H", "2a", 0.7945, 0.4307, 0.1035], ["H", "2a", 0.8503, 0.426, 0.33], ["H", "2a", 0.9674, 0.0614, 0.6496], ["O", "2a", 0.5409, 0.1615, 0.3762], ["N", "2a", 0.0347, 0.1089, 0.8244], ["N", "2a", 0.6196, 0.2211, 0.5768], ["N", "2a", 0.8799, 0.0587, 0.5527]], "relaxed_in": "r²SCAN+rVV10", "starting_structure": "a measured one from the Crystallography Open Database"}, "values": {"filled_shells": {"C 2p": {"electrons_per_atom": 2.8, "centre_eV": -5.22, "lower_mark_eV": -9.9, "upper_mark_eV": -1.3}, "H 1s": {"electrons_per_atom": 0.7, "centre_eV": -6.25, "lower_mark_eV": -10.3, "upper_mark_eV": -3.4}, "O 2p": {"electrons_per_atom": 4.7, "centre_eV": -3.42, "lower_mark_eV": -7.0, "upper_mark_eV": -1.2}, "N 2p": {"electrons_per_atom": 3.7, "centre_eV": -5.49, "lower_mark_eV": -10.4, "upper_mark_eV": -1.1}}, "shares_within_0.3_eV_of_the_valence_band_top_percent": {"C 2p": 66, "N 2p": 30, "H 1s": 2, "O 2p": 1, "the rest": 1}, "shares_within_0.3_eV_of_the_conduction_band_bottom_percent": {"C 2p": 69, "N 2p": 23, "H 1s": 1, "O 2p": 1, "the rest": 6}, "shares_of_the_highest_filled_state_percent": {"C 2p": 63, "N 2p": 34, "H 1s": 2, "the rest": 1}, "shares_of_the_lowest_empty_state_percent": {"C 2p": 66, "N 2p": 26, "H 1s": 1, "the rest": 7}}, "ground_state": {"method": "r²SCAN+rVV10", "program": "our DFT code", "energy_above_hull_meV_per_atom": 159, "magnetic_order": "none"}, "notes_on_the_results": {"notes": ["What a shell has below the lowest energy that is counted, as in the 2s bands of N, O and F, is left out, so its count can be short. That limit may run through a band here, so the marks and centres of H 1s and N 2p may depend on it.", "The remaining notes are on the crystal's structure and ground state.", "Its volume ends 6% smaller than in the measured structure from which it began. The calculation leaves out thermal and zero-point expansion."]}, "run_times": {"this_property": ["Our DFT code, r²SCAN+rVV10 single point with density of states (60 atoms, 48 k-points, 378-point k-mesh for the density of states): 2.4 min on 16 vCPUs (AMD EPYC)."]}}